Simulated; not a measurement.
{"formula": "SrY5S6", "space_group": "C2/m", "property": "orbital make-up of the electronic states", "method": {"name": "r²SCAN, with Löwdin's projections of the states", "program": "our DFT code", "known_error": "In our tests on 61 crystals, our DFT code and VASP agreed within 0.05 eV on a centre and 1 point on a share nine times in ten, but another choice of orbitals often changes a share by 10 to 60% of itself, and typically moves a centre by 0.1 eV, or by 0.3 for an early metal's d and 0.7 for a metal's p."}, "notes": ["Our DFT code projects the states on free atoms' orbitals, made orthogonal by Löwdin's method, and our own script averages over energy, so counts and shares are approximate.", "A shell's centre is the mean energy of the middle 80% of its filled states, over all its element's atoms, and its marks are the means around their 10% and 90% points. Its count includes its share of the bonds, so a formally empty shell has one too.", "Energies are from the Fermi level, and states are counted down to −17 eV. A shell may have gaps between its marks, so its centre is a mean and needn't be a level. Weight in a distant band can pull a mark far out, and the centre too.", "Densities of states are of both spins, and are converged to about 5%, except beside narrow peaks and in dips. Those at the Fermi level are averaged over about 0.1 eV, so beside a steep edge they take in its tail.", "The rest of the states lies in shells that aren't named, such as most elements' outer s, or in no orbital, as between the atoms. Most metals' empty p shells aren't projected on, so their neighbours' counts and shares take in part of that weight.", "The empty d shell of Sr is projected on for the shares, and not for the counts.", "The d shells of Sr and Y are wide enough to take in part of the neighbours' states, so their weight in the filled states and at the Fermi level can be too high."], "structure": {"cell": {"a": 6.847, "b": 11.867, "c": 6.862, "beta": 109.52}, "sites": [["Sr", "2a", 0, 0, 0], ["Y", "2d", 0, 0.5, 0.5], ["Y", "4g", 0, 0.3337, 0], ["Y", "4h", 0, 0.162, 0.5], ["S", "4i", 0.2579, 0, 0.7475], ["S", "8j", 0.2431, 0.3286, 0.7426]], "relaxed_in": "r²SCAN", "starting_structure": "a calculated one from the Alexandria database"}, "values": {"filled_shells": {"Y 4d": {"electrons_per_atom": 2.2, "centre_eV": null, "lower_mark_eV": null, "upper_mark_eV": -0.3}, "S 3p": {"electrons_per_atom": 4.8, "centre_eV": -5.39, "lower_mark_eV": -6.5, "upper_mark_eV": -4.5}}, "states_at_the_fermi_level_per_eV_per_atom": 0.4, "mean_states_per_eV_per_atom_in_ranges_from_the_fermi_level": {"−1.5 to 0 eV": 0.25, "−0.3 to 0 eV": 0.36, "0 to 0.3 eV": 0.42, "0 to 1.5 eV": 0.56}, "shares_at_the_fermi_level_percent": {"Y 4d": 77, "S 3p": 8, "Sr 4d": 6, "the rest": 8}, "states_at_the_fermi_level_per_eV_per_atom_of_its_element": {"Sr 4d": 0.31, "Y 4d": 0.74, "S 3p": 0.067}}, "ground_state": {"method": "r²SCAN", "program": "our DFT code", "energy_above_hull_meV_per_atom": 27, "magnetic_order": "none"}, "notes_on_the_results": {"notes": ["Part of Y 4d lies far down, among the s bands, which pull its lower mark down to −11.4 eV, and can pull its centre too, which comes out at −4.09 eV, so neither is given as a value.", "Within 1.5 eV of the Fermi level the density of states, per eV and atom and averaged over about 0.1 eV, is highest (0.79) at the upper end of that range. Within 1.5 eV of the Fermi level it is lowest (0.12) at the lower end of that range."]}, "run_times": {"this_property": ["Our DFT code, r²SCAN single point with density of states, 2 runs (12 atoms, 6×6×6 k-mesh, 1,440-point k-mesh for the density of states): 33 to 36 s each on 16 vCPUs (AMD EPYC).", "Of these, the runs added for the analysis of the shells (methods run: r²SCAN) used 8.8 vCPU-minutes.", "Of these, the runs added for the analysis of the Fermi level (methods run: r²SCAN) used 9.6 vCPU-minutes.", "A calculation may also rest on runs that weren't added for it."]}}